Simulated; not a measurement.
{"series": "Scattering at CuAl2(110), ending in Al that lies 1.35 Å above the next layer, of Al (cut 1), under a thin layer or a sheet", "what_changes": "the layer", "about": "These values are gathered from the members' own records, and the series may have further members that aren't given here. A pair of members is compared in the methods that have both. The methods disagree on it if two put it in opposite orders, each by more than any stated margin, and it's otherwise too close to tell if one is within that margin. Signs are counted likewise. A percentage is null where the mean size is within the margin. Agreement between methods doesn't show that they're right.", "quantities": [{"quantity": "drift_lost", "methods_and_checks": ["Plane-wave PAW DFT in the DFT code gave the probabilities with which the face reflects each Bloch state at the Fermi level of a half-infinite crystal into each other one. Boltzmann's equation then gave what that costs a current along the face, with the crystal's own band velocities and one mean free path for all states. Nothing is fitted. Structures were relaxed in r²SCAN (with rVV10 under a sheet), in cells about 1 nm wide, but for steps and ordered layers. A learned potential first relaxed any defects and roughness, and annealed or melted any cover that was laid at random, which may have ordered. All methods share those structures. Faces and their endings were chosen by their geometry, and not by their energies. drift_lost is 0 for a face that keeps every electron's velocity along it, and 1 for a diffuse one, and it passes 1 where electrons are turned back. One minus it is the specularity that gives a thick film the same resistivity under Fuchs' boundary condition on this crystal's own Fermi surface. That isn't the one that the free-electron formula would fit, nor the share that keeps its wavevector. The added resistivity times the thickness is for one such face on a film that is much thicker than the mean free path, and doesn't depend on that path. Both are means over the current's directions in the face, unless one is named. A point defect's cross-section is the rise in drift_lost over the flat bare face's, times the area for each defect. The atoms are frozen. Left out are roughness on scales beyond the cell, any conduction by surface states or by a covering layer itself, collisions while an electron lingers at the face, and a thin film's own quantised bands. This method missed its lab check. The main method differed from 14 measured rises in resistivity of thin single-crystal films, of 6 elemental metals, by a factor of 1.8 on average (all too low), with a guessed roughness or cover and the other face diffuse. In the one magnet it was over fourfold too low. It differed from 12 measured effects of covering or roughening a face by a factor of 2.0 on average, and on differences between one metal's covers did hardly better than predicting none. Nearly all of those measurements are from one laboratory. No compound has a firm check. Earlier calculations of scattering at faces missed too. For adsorbates in eight small cells, a cutoff of 570 eV, a thicker slab and a denser self-consistent mesh each moved drift_lost by at most 1.5%, four times the summed k-points by at most 3% (but one bare face's by 7%), and a deeper and finer relaxation by at most 6%. Cells 1.5 times as wide moved it by at most 3% for four rough faces and by +13% for an oxidised one, and raised four lone adsorbates' cross-sections by 0 to 23%. A smearing of 0.2 eV can itself change a face's reflections. Quantum wave packets, in tight-binding models fitted to DFT, were run on wide unrelaxed films 4 to 10 nm thick, with a lifetime of 15 fs. Their rise over the bulk's resistivity was the following multiple of this model's for the same finite film: 1.07 to 1.4 for rough Cu(111) and Cu(100), 1.4 to 1.6 for rough Rh(111), 1.6 to 2.4 for rough Mo(100), 0.8 to 0.9 for flat Cu(111), 1.2 to 1.3 for flat Rh(111), and 1.6 to 1.9 for flat Mo(100). On flat Cu(100) they gave a rise of 2 to 4%, where this model gives under 0.5%."], "members": [{"member": "flat and bare", "r²SCAN": 0.386, "PBEsol": 0.377, "LAK": 0.391}, {"member": "a sheet of graphene", "note": "To fit this cell, the sheet's lattice was aligned with the face's shortest vector, and strained by -0.4% and -2.4%. A real sheet may have another angle and a longer moiré, and scatter otherwise.", "r²SCAN": 0.385, "PBEsol": 0.373, "LAK": 0.393}, {"member": "a thin quenched layer of Al2O3", "note": "Its two samples' drift_lost differs by 0.08.", "r²SCAN": 0.777, "PBEsol": 0.767, "LAK": 0.772}, {"member": "a thin quenched layer of Co"}, {"member": "a thin quenched layer of Ru", "note": "So thin a metal can crystallise as it cools, and its scattering then hangs on how its count of atoms fits the cell. Its own record has a further doubt.", "r²SCAN": 0.895, "PBEsol": 0.903, "LAK": 0.891}, {"member": "a thin quenched layer of Si3N4", "note": "Its two samples' drift_lost differs by 0.13. Its own record has a doubt.", "r²SCAN": 0.754, "PBEsol": 0.753, "LAK": 0.753}, {"member": "a thin quenched layer of SiC", "r²SCAN": 0.876, "PBEsol": 0.879, "LAK": 0.871}, {"member": "a thin quenched layer of SiO2", "note": "Its two samples' drift_lost differs by 0.10.", "r²SCAN": 0.781, "PBEsol": 0.776, "LAK": 0.781}, {"member": "a thin quenched layer of SiO2 with about 4 more O atoms on each nm²", "note": "Its own record has a doubt.", "r²SCAN": 0.747, "PBEsol": 0.738, "LAK": 0.748}, {"member": "a thin quenched layer of SiOCH", "note": "Its two samples' drift_lost differs by 0.09. Its own record has a doubt.", "r²SCAN": 0.641, "PBEsol": 0.633, "LAK": 0.646}, {"member": "a thin quenched layer of Ta", "note": "So thin a metal can crystallise as it cools, and its scattering then hangs on how its count of atoms fits the cell. Its own record has a further doubt.", "r²SCAN": 0.936, "PBEsol": 0.94, "LAK": 0.925}, {"member": "a thin quenched layer of TaN", "r²SCAN": 0.825, "PBEsol": 0.82, "LAK": 0.821}, {"member": "a thin quenched layer of TiN", "note": "So thin a layer of TiN can crystallise as it cools, and its scattering then hangs on how its count of atoms fits the cell. Sample 2 of the layer is at least partly crystalline: in its most ordered slice of 16 heavy atoms, the strongest Bragg peak off the normal is 0.95 of the way from that of random places to a lattice's.", "r²SCAN": 0.925, "PBEsol": 0.924, "LAK": 0.917}]}]}